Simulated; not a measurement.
{"material": "amorphous SiO₂/largely crystalline HfO₂ with an oxide layer of 75% Sr and 25% Mg", "family": "dipole layers between amorphous silica and largely crystalline hafnia", "design": {"dopant": "Mg", "codopant": "Sr", "share": 75}, "added_cations_1e14_per_cm2": {"Mg": 1.81, "Sr": 5.44}, "method": "Learned potentials made this structure. NEP89 quenched the two films, and PET-MAD relaxed them, and then, with every mass set to 25 u, melted the middle of the stack at 5000 K, held it at 3200 K for 4.5 ps, cooled it to 1400 K in 9 ps and then to 100 K, and relaxed it. r²SCAN at 500 eV (PAW, Γ point, dipole correction) then relaxed it for up to 12 steps, towards 0.12 eV/Å. Atoms tagged 0 stayed where the potentials put them, and those tagged 2 moved as one body. The undoped stacks' and crystalline oxides' values were calculated beforehand in the DFT code, with the same PAW files. A threshold shift is the vacuum step of a blank, which is the same stack with a layer of HfO₂, less this stack's.", "check_against_measurements": "This method missed its check: for six elements, differences between mean shifts were 0.32 V off, where 0.25 was allowed and predicting no change gives 0.44. That supports a large change's direction, and not its size. The other quantities are unchecked. Measured with Sr alone, in other stacks: the most negative of five caps of unknown dose (Kirsch et al., Applied Physics Letters, 2008), whose shifts were 0.25 to 0.6 V in size (Sivasubramani et al., VLSI Symposium 2007).", "limits": "There is no silicon channel, gate metal or fixed charge, and the layer was put at the interface by hand. The potentials have no explicit long-range electrostatics. PET-MAD's energies favour large dipoles more than r²SCAN's do, so it probably exaggerates differences between layers. The slab's free faces can set its gap. The melt's height is fixed by an assumed volume for each oxide, which the added thickness mostly repeats.", "note": "This is one small glass. Its step scatters from glass to glass by 0.6 to 1.2 V, depending on the layer, so only the mean of many is a prediction. A state's shares are as the DFT code divides it among the atoms, and another division would give other shares.", "zero_of_the_shifts": "The blank only adds HfO₂ to HfO₂, which should shift nothing, yet its vacuum step lies 0.26 ± 0.05 V from that of the stack with no layer, for an unknown cause. So the zero of these shifts is unsure by about that much, and those from the blank were mostly more negative than the measured ones.", "threshold_shift_of_all_cells_V": {"mean": -1.016, "standard_error": 0.078, "cells": 127, "mean_from_the_stack_with_no_layer": -0.744}, "r2SCAN": {"vacuum_step_hafnia_less_silica_eV": -0.104, "slab_gap_eV": 1.784, "highest_filled_state_shares": {"O": 0.94, "Si": 0.04, "Hf": 0.0, "Sr": 0.02, "Mg": 0.0}, "lowest_empty_state_shares": {"O": 0.43, "Si": 0.57, "Hf": 0.0, "Sr": 0.0, "Mg": 0.0}, "threshold_shift_V": -1.284, "largest_force_left_eV_per_angstrom": 0.042, "dopants": {"Mg": {"effective_coordination_number": 4.38, "oxygen_bond_angstrom": 2.007, "share_of_its_oxygens_on_Si": 0.5, "share_of_its_oxygens_on_Hf": 0.5}, "Sr": {"effective_coordination_number": 5.41, "oxygen_bond_angstrom": 2.56, "share_of_its_oxygens_on_Si": 0.54, "share_of_its_oxygens_on_Hf": 0.46}}, "Si_O_Si_bridges": 43, "oxygens_on_one_Si": 9, "O_O_bonds": 0}, "structure_from_the_learned_potentials": {"cell_angstrom": [10.5, 10.5, 29.0], "elements": "O O O Si O O Si Si O O O O O O Si O O Si Si O O O Si O O Si Si Si Si O O O Si Si O O O O O O O O O Si O Si O O O O O O Si Si Si O Si O Si O Si O O Si O Si Si O O O O O O O Hf O O O Hf O O O Hf O O O O Hf Hf Hf O Hf Hf Hf O Hf Hf O Hf O Hf Hf O O O Hf Hf O O O O O Hf O O O Hf O O O Hf Hf O Hf O Hf Hf O O O O O O O O O Hf O O O O O O O Sr Mg Sr Sr O O O Sr O Sr O O O Sr O Mg", "tags": "0010101110110011100001100000111101010111100011001100110001111111000011002121222112111212221121211121112122122111121222122221211111122211222212121111111111111111", "positions_angstrom": [[1.993, 1.491, 8.941], [4.124, 2.274, 7.544], [1.864, 9.118, 12.382], [9.264, 4.665, 6.02], [8.61, 9.977, 10.686], [5.684, 2.677, 5.513], [4.844, 10.019, 9.623], [4.538, 3.682, 10.87], [5.715, 0.788, 10.176], [8.797, 4.752, 7.575], [7.169, 9.11, 12.592], [0.823, 5.692, 9.527], [2.145, 7.383, 8.005], [10.11, 0.345, 8.697], [5.011, 5.762, 12.785], [9.778, 8.51, 12.455], [4.435, 2.539, 11.985], [0.971, 0.713, 7.934], [4.201, 2.12, 5.939], [4.209, 0.537, 5.577], [8.827, 8.846, 6.03], [5.884, 3.349, 9.967], [8.626, 0.185, 9.255], [0.707, 1.694, 6.651], [6.186, 9.282, 6.009], [2.077, 8.446, 6.772], [9.853, 7.606, 6.34], [4.667, 9.713, 6.397], [3.48, 2.305, 13.318], [4.208, 6.193, 14.077], [5.893, 6.925, 12.099], [8.284, 4.241, 10.038], [0.854, 7.152, 8.969], [6.705, 1.977, 10.497], [7.365, 2.613, 7.644], [4.183, 5.123, 11.5], [4.688, 10.034, 7.986], [3.454, 10.154, 10.481], [2.176, 3.233, 13.377], [0.772, 8.228, 10.217], [3.075, 0.707, 13.1], [10.065, 7.369, 7.966], [2.804, 2.816, 5.366], [7.881, 3.848, 8.561], [3.315, 3.545, 9.832], [7.427, 4.636, 13.959], [1.689, 9.894, 7.376], [1.978, 3.761, 7.643], [8.058, 1.687, 9.621], [5.669, 8.764, 10.255], [3.549, 8.567, 6.096], [7.71, 10.076, 8.033], [3.214, 9.918, 12.093], [8.652, 3.55, 11.571], [2.926, 2.761, 8.511], [8.186, 3.61, 5.347], [1.425, 3.113, 6.257], [4.554, 9.153, 12.618], [8.685, 9.724, 12.327], [8.941, 0.311, 13.447], [5.851, 8.505, 11.874], [10.091, 2.95, 11.662], [4.249, 2.459, 14.72], [0.743, 8.044, 11.842], [9.304, 6.249, 5.603], [7.235, 2.443, 6.022], [7.643, 9.903, 6.422], [7.726, 0.898, 5.731], [7.396, 2.486, 11.858], [0.976, 6.635, 12.541], [0.268, 4.088, 5.687], [0.856, 7.983, 5.788], [8.268, 4.785, 23.6], [9.067, 8.299, 19.754], [1.724, 3.032, 23.224], [6.941, 1.362, 19.782], [8.266, 1.286, 23.596], [0.252, 10.034, 21.839], [9.638, 8.283, 22.126], [9.461, 1.296, 19.996], [5.365, 4.781, 16.334], [0.25, 3.035, 21.837], [5.418, 4.794, 18.33], [9.11, 10.379, 17.789], [9.441, 4.784, 19.974], [2.975, 10.04, 21.641], [1.511, 8.256, 19.829], [1.724, 10.033, 23.227], [1.724, 6.532, 23.22], [6.975, 6.533, 23.228], [4.06, 8.276, 19.943], [2.889, 2.994, 19.56], [4.39, 8.285, 22.123], [2.599, 9.942, 19.507], [3.018, 8.285, 23.593], [8.146, 10.222, 19.555], [8.091, 6.343, 19.552], [6.41, 6.741, 18.516], [6.971, 3.033, 23.225], [0.454, 4.76, 15.878], [8.138, 3.035, 19.454], [0.048, 4.907, 17.772], [0.576, 1.284, 23.653], [5.824, 0.963, 16.421], [3.019, 4.783, 23.591], [9.638, 1.283, 22.125], [0.187, 1.197, 17.886], [5.827, 8.287, 23.653], [5.5, 3.032, 21.835], [5.592, 8.287, 16.132], [9.608, 3.025, 17.959], [1.647, 1.417, 19.299], [5.122, 8.26, 18.034], [2.977, 6.535, 21.637], [4.089, 2.924, 17.979], [5.503, 6.535, 21.838], [4.386, 1.283, 22.125], [0.577, 4.786, 23.65], [9.132, 6.338, 17.857], [8.226, 10.034, 21.642], [6.974, 10.034, 23.225], [9.636, 4.784, 22.126], [8.269, 8.283, 23.598], [5.485, 1.22, 18.353], [0.578, 8.281, 23.651], [2.582, 6.556, 19.43], [10.391, 8.277, 17.904], [5.996, 4.529, 13.163], [1.181, 6.715, 17.856], [4.123, 1.245, 20.03], [6.92, 4.675, 19.784], [8.225, 6.534, 21.642], [0.253, 6.533, 21.831], [5.826, 4.783, 23.65], [6.495, 9.684, 18.561], [1.672, 4.534, 19.02], [4.389, 4.783, 22.121], [5.824, 1.283, 23.651], [2.972, 3.029, 21.638], [3.017, 1.285, 23.601], [4.086, 4.78, 19.986], [8.222, 3.037, 21.641], [9.734, 8.38, 16.112], [5.505, 10.034, 21.832], [1.398, 4.589, 11.404], [5.709, 6.492, 15.431], [2.946, 4.547, 15.524], [7.582, 9.776, 15.717], [8.551, 4.709, 12.72], [3.908, 6.495, 17.931], [1.224, 9.845, 17.878], [10.169, 2.389, 14.262], [6.647, 3.036, 17.953], [3.245, 0.399, 15.815], [3.94, 10.064, 17.978], [7.498, 6.066, 14.693], [7.698, 3.318, 14.825], [9.896, 6.652, 14.499], [1.024, 1.593, 16.186], [6.029, 2.879, 15.84]]}, "structure_after_r2SCAN": {"cell_angstrom": [10.5, 10.5, 29.0], "elements": "O O O Si O O Si Si O O O O O O Si O O Si Si O O O Si O O Si Si Si Si O O O Si Si O O O O O O O O O Si O Si O O O O O O Si Si Si O Si O Si O Si O O Si O Si Si O O O O O O O Hf O O O Hf O O O Hf O O O O Hf Hf Hf O Hf Hf Hf O Hf Hf O Hf O Hf Hf O O O Hf Hf O O O O O Hf O O O Hf O O O Hf Hf O Hf O Hf Hf O O O O O O O O O Hf O O O O O O O Sr Mg Sr Sr O O O Sr O Sr O O O Sr O Mg", "tags": "0010101110110011100001100000111101010111100011001100110001111111000011002121222112111212221121211121112122122111121222122221211111122211222212121111111111111111", "positions_angstrom": [[1.993, 1.491, 8.941], [4.124, 2.274, 7.544], [1.831, 9.118, 12.343], [9.264, 4.665, 6.02], [8.62, 9.913, 10.651], [5.684, 2.677, 5.513], [4.864, 9.997, 9.607], [4.611, 3.686, 10.811], [5.706, 0.775, 10.166], [8.797, 4.752, 7.575], [7.153, 9.137, 12.564], [0.832, 5.688, 9.511], [2.145, 7.383, 8.005], [10.11, 0.345, 8.697], [5.134, 5.708, 12.7], [9.748, 8.395, 12.386], [4.534, 2.521, 11.9], [0.971, 0.713, 7.934], [4.201, 2.12, 5.939], [4.209, 0.537, 5.577], [8.827, 8.846, 6.03], [5.957, 3.34, 9.902], [8.635, 0.157, 9.249], [0.707, 1.694, 6.651], [6.186, 9.282, 6.009], [2.077, 8.446, 6.772], [9.853, 7.606, 6.34], [4.667, 9.713, 6.397], [3.568, 2.252, 13.219], [4.33, 6.068, 14.007], [5.998, 6.901, 12.04], [8.366, 4.184, 10.024], [0.854, 7.152, 8.969], [6.726, 1.946, 10.476], [7.365, 2.613, 7.644], [4.273, 5.134, 11.411], [4.688, 10.034, 7.986], [3.45, 10.084, 10.414], [2.293, 3.208, 13.278], [0.774, 8.236, 10.188], [3.121, 0.677, 12.968], [10.065, 7.369, 7.966], [2.804, 2.816, 5.366], [7.881, 3.848, 8.561], [3.362, 3.541, 9.809], [7.545, 4.504, 13.85], [1.689, 9.894, 7.376], [1.978, 3.761, 7.643], [8.059, 1.642, 9.59], [5.707, 8.745, 10.215], [3.549, 8.567, 6.096], [7.71, 10.076, 8.033], [3.205, 9.859, 12.019], [8.764, 3.421, 11.508], [2.926, 2.761, 8.511], [8.186, 3.61, 5.347], [1.425, 3.113, 6.257], [4.523, 9.053, 12.546], [8.705, 9.656, 12.282], [9.022, 0.226, 13.396], [5.872, 8.475, 11.834], [10.191, 2.789, 11.525], [4.352, 2.33, 14.606], [0.744, 8.01, 11.806], [9.304, 6.249, 5.603], [7.235, 2.443, 6.022], [7.643, 9.903, 6.422], [7.726, 0.898, 5.731], [7.465, 2.416, 11.819], [1.055, 6.6, 12.459], [0.268, 4.088, 5.687], [0.856, 7.983, 5.788], [8.387, 4.518, 23.363], [9.208, 8.039, 19.535], [1.843, 2.766, 22.987], [7.079, 1.103, 19.554], [8.385, 1.019, 23.358], [0.371, 9.767, 21.601], [9.758, 8.016, 21.888], [9.596, 1.033, 19.759], [5.526, 4.56, 16.153], [0.369, 2.768, 21.6], [5.568, 4.552, 18.14], [9.241, 10.123, 17.569], [9.579, 4.53, 19.716], [3.094, 9.774, 21.404], [1.635, 7.98, 19.57], [1.843, 9.767, 22.989], [1.844, 6.265, 22.982], [7.094, 6.266, 22.99], [4.173, 8.011, 19.705], [3.021, 2.727, 19.327], [4.51, 8.018, 21.885], [2.724, 9.683, 19.284], [3.138, 8.018, 23.355], [8.279, 9.961, 19.33], [8.23, 6.101, 19.314], [6.546, 6.504, 18.293], [7.09, 2.766, 22.987], [0.525, 4.467, 15.667], [8.263, 2.776, 19.226], [0.152, 4.636, 17.57], [0.695, 1.017, 23.415], [5.944, 0.729, 16.205], [3.138, 4.516, 23.353], [9.757, 1.017, 21.888], [0.316, 0.937, 17.693], [5.946, 8.02, 23.415], [5.619, 2.765, 21.597], [5.72, 8.111, 15.943], [9.723, 2.753, 17.728], [1.776, 1.158, 19.097], [5.249, 8.032, 17.828], [3.096, 6.268, 21.399], [4.214, 2.664, 17.742], [5.622, 6.268, 21.601], [4.505, 1.016, 21.887], [0.696, 4.519, 23.413], [9.269, 6.099, 17.615], [8.345, 9.767, 21.404], [7.093, 9.767, 22.987], [9.755, 4.517, 21.888], [8.388, 8.017, 23.361], [5.617, 0.965, 18.14], [0.697, 8.014, 23.414], [2.716, 6.288, 19.185], [10.551, 8.017, 17.702], [6.146, 4.472, 12.981], [1.328, 6.433, 17.596], [4.256, 0.988, 19.794], [7.063, 4.433, 19.566], [8.344, 6.267, 21.405], [0.372, 6.266, 21.593], [5.945, 4.516, 23.412], [6.622, 9.432, 18.359], [1.811, 4.254, 18.752], [4.508, 4.516, 21.883], [5.944, 1.016, 23.414], [3.091, 2.762, 21.4], [3.136, 1.018, 23.363], [4.208, 4.523, 19.749], [8.341, 2.77, 21.403], [9.942, 8.183, 15.904], [5.624, 9.768, 21.594], [1.431, 4.535, 11.364], [5.849, 6.303, 15.342], [3.077, 4.416, 15.488], [7.725, 9.584, 15.538], [8.733, 4.572, 12.667], [4.041, 6.244, 17.682], [1.363, 9.601, 17.666], [10.319, 2.298, 14.197], [6.769, 2.787, 17.75], [3.361, 0.19, 15.626], [4.068, 9.822, 17.761], [7.62, 5.928, 14.584], [7.79, 3.167, 14.68], [10.021, 6.422, 14.401], [1.185, 1.384, 16.023], [6.137, 2.66, 15.667]]}, "run_times": ["melt and quench of 2 cells with the learned potential PET-MAD, 64 runs (160 atoms): 2,063 to 6,401 s each on 4 vCPUs (AMD EPYC, Intel Xeon).", "r²SCAN relaxation, 127 runs (160 atoms): 87 to 799 s each on 16 vCPUs (AMD EPYC, Intel Xeon).", "HSE06 single point, 4 runs (160 atoms): 402 to 529 s each on 16 vCPUs (AMD EPYC)."]}